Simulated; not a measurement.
{"formula": "Lu2WO6", "space_group": "P2_12_12_1", "property": "point defect", "of": {"defect": "N on O's site", "site": ["O", "4a", 0.1778, 0.6381, 0.8182]}, "method": {"name": "HSE06 supercell at one k-point, with the atoms held where r²SCAN left them after a search in PBEsol, and corrected for its size", "program": "VASP 6.6.1, with our DFT code for the band gap and the permittivities, and pydefect 0.10.1 for the correction"}, "notes": ["The remaining notes are on the crystal's structure and ground state.", "In a wide-gap oxide of Ti, V, Nb, Ta, Mo or W, the gap in r²SCAN is typically 0 to 15% below the measured edge of absorption, by our tests.", "With spin–orbit coupling a gap in r²SCAN is usually too narrow, so it needn't be nearer the real one than the gap without."], "caution": "Some of these results are doubtful; see the notes after them.", "values": {"host_band_gap_eV": 4.97, "stable_charges": [3, 2, 1, 0, -1], "further_charges_may_be_stable": true, "transition_levels": [{"charges": "+3/+2", "above_valence_band_eV": 1.1, "below_conduction_band_eV": 3.87}, {"charges": "+2/+1", "above_valence_band_eV": 1.79, "below_conduction_band_eV": 3.17}, {"charges": "+1/0", "above_valence_band_eV": 2.04, "below_conduction_band_eV": 2.93}, {"charges": "0/-1", "above_valence_band_eV": 2.13, "below_conduction_band_eV": 2.83}]}, "structure": {"cell": {"a": 5.135, "b": 8.94, "c": 9.753}, "sites": [["Lu", "4a", 0.0147, 0.1038, 0.4674], ["Lu", "4a", 0.04, 0.2194, 0.8736], ["W", "4a", 0.0376, 0.4948, 0.3448], ["O", "4a", 0.09, 0.8421, 0.032], ["O", "4a", 0.1778, 0.6381, 0.8182], ["O", "4a", 0.1776, 0.9543, 0.302], ["O", "4a", 0.1975, 0.6412, 0.2345], ["O", "4a", 0.2345, 0.1155, 0.0699], ["O", "4a", 0.2468, 0.5896, 0.4955]], "relaxed_in": "r²SCAN", "starting_structure": "a calculated one from the Alexandria database"}, "ground_state": {"method": "r²SCAN", "program": "our DFT code", "energy_above_hull_meV_per_atom": 25, "magnetic_order": "none"}, "notes_on_the_results": {"notes": ["Charges from +3 to −1 were calculated, in a supercell of 72 atoms whose images lie 10.3 Å apart. There, at one mean-value k-point, away from Γ, VASP relaxed 18 defect structures with PBEsol, and then, with r²SCAN, the best at each charge that the defect held. A relaxation stops, often at its first step in the second functional, once it is predicted to gain under 4 meV more in the first or 8 meV in the second, and that gain is counted. One that runs out of steps may have up to 50 meV left. The size correction (after Kumagai and Oba) uses a static permittivity of 17.1 to 19.3 by axis. Of three sites it is on the one that is lowest at a charge of −1, by 0.13 and 0.31 eV in PBEsol. Its other charges were started only there, and on another site its levels may differ. Of the six sites that O has, only three were calculated.", "VASP then ran HSE06 on five of the defect's structures and on the perfect cell, with the atoms held. Those are the states that were stable in r²SCAN or might become so, and the hybrid hasn't tested any other charge. The valence-band top is the perfect cell's highest level, moved by r²SCAN's step from its k-point to the true top, and the gap of 5.0 eV is HSE06's by our DFT code. These values leave out spin–orbit coupling, which narrows the ground state's gap by 0.15 eV.", "As the Fermi level rises through the gap, the defect's charge goes from +3 to +2, then +1, then 0, then −1. (+3/+2) lies 1.10 eV above the valence-band top and 3.87 eV below the conduction-band bottom. (+2/+1) lies 1.79 eV above the valence-band top and 3.17 eV below the conduction-band bottom. (+1/0) lies 2.04 eV above the valence-band top and 2.93 eV below the conduction-band bottom. (0/−1) lies 2.13 eV above the valence-band top and 2.83 eV below the conduction-band bottom.", "Counting from the valence-band top, the study from r²SCAN's energies, in the same gap, has (+3/+2) at 1.12 eV; (+2/+1) at 1.73 eV; (+1/0) at 1.79 eV; (0/−1) at 2.16 eV.", "At a charge of −1, it has 1 W at 1.80 Å and 2 Lu at 2.27 to 2.39 Å, where O had 1 W at 1.90 Å and 2 Lu at 2.30 to 2.33 Å. At a charge of 0, with one unpaired electron and 63% of the atoms' spin on one N, it has 1 W at 1.94 Å and 2 Lu at 2.35 to 2.39 Å, where O had 1 W at 1.90 Å and 2 Lu at 2.30 to 2.33 Å. At a charge of +1, it has 1 O at 1.53 Å, 1 W at 1.97 Å and 2 Lu at 2.36 to 2.45 Å, where O had 1 W at 1.90 Å and 2 Lu at 2.30 to 2.33 Å, and lies 0.4 Å off the site, and one O atom has moved 0.9 Å towards the defect's site. At a charge of +2, with one unpaired electron and 87% of the atoms' spin on one N and one O, it has 1 O at 1.35 Å and 1 Lu at 2.40 Å, where O had 1 W at 1.90 Å and 2 Lu at 2.30 to 2.33 Å (of which 1 Lu is now 2.56 Å away and 1 W is now 2.11 Å away), and lies 0.5 Å off the site, and one O atom has moved 1.1 Å towards the defect's site. At a charge of +3, with two unpaired electrons and 84% of the atoms' spin on one N and one O, it has 1 O at 1.26 Å, where O had 1 W at 1.90 Å and 2 Lu at 2.30 to 2.33 Å (of which 2 Lu are now 2.51 to 3.13 Å away and 1 W is now 2.21 Å away), and lies 1.0 Å off the site, and one O atom has moved 0.9 Å off its site.", "At a charge of −1, HSE06 leaves a force of 0.9 eV/Å, net of any in the perfect cell, on an atom, so that state might gain up to some tenths of an eV by relaxing.", "No charge more positive than +3 was calculated, though it may reach one, so a level may be missing. Each charge's spin was chosen at a k-point that splits degenerate levels, and in PBEsol unless another came close there, so a higher one may be the true one. Only the nearest neighbours are listed, so longer bonds may be left out.", "The charge 0 is stable by only 0.04 eV, which is within this method's error, so it may not be stable at all. In such a compound of W, HSE06's gap may be too wide as well as too narrow, and the levels' depths err with it.", "The remaining notes are on the crystal's structure and ground state.", "The crystal lies 25 meV per atom above another structure of this formula, a measured one (COD 7712111) in space group P2/c.", "The ground state's band edges weren't searched for again with spin–orbit coupling, so its gap with that may be too wide."], "on_the_method": {"known_error": "Only two deep acceptors' levels were checked, which were 0.06 and 0.13 eV deeper than measured."}}, "run_times": {"this_property": ["Our DFT code, r²SCAN single point (36 atoms, 24 k-points): 34 s on 4 vCPUs (AMD EPYC).", "Our DFT code, HSE06 single point with band energies (36 atoms, 18 k-points, bands at 3 k-points): 5.7 min on 16 vCPUs (AMD EPYC).", "Our DFT code, r²SCAN single point with band energies (36 atoms, 54 k-points, bands at 4 k-points): 16 s on 16 vCPUs (AMD EPYC).", "Our DFT code, r²SCAN DFPT Γ-point phonons, permittivity and Born charges with their ground state (36 atoms, 24 k-points, further k-points of its own for the field's response): 3.0 min on 16 vCPUs (AMD EPYC).", "pydefect, finite-size charge corrections, 23 runs: 2 to 3 s each on 4 vCPUs (AMD EPYC), summing to 50 s.", "Its runs, timed or not, include those on the perfect crystal, and the semilocal search for the defect's structures."]}}